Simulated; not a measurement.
{"formula": "TaMnGe", "space_group": "P-62m", "property": "surface energy and work function", "of": {"face": "(1 0 -1 0)", "terminations": ["half a plane of Mn, with TaMnGe at 1.44 Å beneath it as cut", "half a plane of Mn, with Ge at 0.48 Å beneath it as cut"]}, "method": {"name": "r²SCAN on a slab", "program": "dft", "known_error": "In our r²SCAN tests on four faces of Fe and Ni, work functions were 0.25 to 1.0 eV too low, and Fe's mean surface energy matched measurement; other magnets' are untested."}, "notes": ["The slab was started in the crystal's magnetic order, and no other was tried at the face.", "The surface stress is rough: in our test on one face of a metal, it went from 0.8 to 1.9 N/m with the mesh and the thickness.", "The moments are sizes, for each element's outermost atoms, however deep those lie. Each is within a sphere whose radius is about 0.4 of its atom's shortest bond, so a change in that bond at the face changes the value by that alone.", "The cut leaves half of one plane on each side, and a face that ends in a whole plane can have very different values.", "The cut breaks 21.2 Ta–Mn (2.84 to 2.97 Å), 12.7 Mn–Ge (2.45 to 2.52 Å), 12.7 Ta–Ge (2.67 to 2.69 Å), 8.5 Ta–Ta (3.43 to 3.44 Å) and 4.2 Mn–Mn (2.88 to 2.91 Å) bonds per nm², for the two new faces together.", "The slab's two sides differ, so its energy and stress are their means, and any pair of numbers is in the order of the terminations.", "The slab is bare and stoichiometric. A learned potential (PET-OMat) chose its cut and starting positions, from which r²SCAN relaxed it, with its middle held. A reconstruction may have been missed, and no other thickness was tried.", "The values leave out spin–orbit coupling.", "The remaining notes are on the crystal's structure and ground state.", "A non-collinear magnetic order, of which none was calculated, may be lower.", "r²SCAN can give a metal moments that are too large, or that the real one lacks, and can choose the wrong order.", "r²SCAN's large moments on Mn made several metals' volumes over 5% too large in our tests."], "caution": "The crystal's structure or ground state is in some doubt; see the notes after the results.", "values": {"mean_surface_energy_J_per_m2": 2.2, "work_function_eV": [4.24, 4.19], "mean_tensile_surface_stress_averaged_over_directions_N_per_m": 1.9, "outer_atoms_move_out_from_slab_middle_A": [{"Mn": 0.12}, {"Mn": 0.08}], "moment_within_spheres_of_topmost_atoms_μB": [{"Mn": 4.23}, {"Mn": 4.06}], "their_moment_within_spheres_in_the_crystal_μB": [{"Mn": 2.92}, {"Mn": 2.92}]}, "structure": {"cell": {"a": 6.597, "c": 3.576}, "sites": [["Ta", "3f", 0.4116, 0, 0], ["Mn", "3g", 0.7469, 0, 0.5], ["Ge", "1a", 0, 0, 0], ["Ge", "2d", "1/3", "2/3", 0.5]], "relaxed_in": "r²SCAN", "starting_structure": "a calculated one from the Materials Project", "slab": {"atoms": 36, "thickness_A": 11.4, "surface_cell": {"a": 3.58, "b": 13.2, "gamma": 90.0}}}, "ground_state": {"method": "r²SCAN", "program": "dft", "energy_above_hull_meV_per_atom": 0, "magnetic_order": "ferrimagnetic", "kind_of_order_is_decided_in_this_method": false}, "notes_on_the_results": {"notes": ["Another cut of this face gives 2.08 J/m², as the mean of its two sides.", "Another cut of this face gives 2.14 J/m², as the mean of its two sides.", "The remaining notes are on the crystal's structure and ground state.", "The magnetic order is undecided, since most of the net moment is that of Mn spins, alone or in chains or layers, on which the other spins' couplings largely cancel, and no order was obtained that differs only in that these alternate.", "In its magnetic order, a distortion shifts atoms by up to 0.02 Å, which is averaged out in the structure that is given."]}, "run_times": {"this_property": ["The learned potential PET-OMat, first guess at the structure, which DFT may not use (9 atoms): 10 s on 4 vCPUs (Intel Xeon).", "The learned potential PET-OMat, screening and relaxations of candidate slabs, 3 runs (at most 96 atoms): from 37 s (1 face) to 3.3 min (10 faces) on 16 vCPUs (AMD EPYC), summing to 4.9 min.", "r²SCAN relaxation in a fixed cell, 5 runs (spin-polarised, cell with vacuum): from 79 s (18 atoms, 66 k-points, 6 steps) to 4.6 min (36 atoms, 33 k-points, 9 steps) on 16 vCPUs (AMD EPYC), summing to 14 min.", "r²SCAN single point, 8 runs (spin-polarised): from 33 s (9 atoms, 1,539 k-points) to 4.0 min (36 atoms, 80 k-points, cell with vacuum) on 16 vCPUs (AMD EPYC), summing to 19 min.", "r²SCAN single point (9 atoms, 1,728 k-points, spin-polarised): 2.1 min on 4 vCPUs (AMD EPYC 9R45).", "Together these used 10 vCPU-hours.", "These runs were for 5 cuts of its faces together."]}}